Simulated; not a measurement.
{"formula": "Ba2IrAuC", "space_group": "P4/mmm", "property": "Mössbauer parameters", "of": {"nucleus": "193Ir"}, "method": {"name": "r²SCAN", "program": "dft", "known_error": "These runs use's own PAW data, which differ from the ground state's."}, "notes": ["Spin–orbit coupling is left out, which can move the gradients at and beside Ir and Au. In our tests it moved some heavy elements' by next to nothing, and Bi's in Bi₂Se₃ by over half."], "values": {"sites": {"Ir": {"isomer_shift_mm_per_s": 1.97, "quadrupole_splitting_mm_per_s": -14.44, "Vzz_1e21_V_per_m2": -93.6, "asymmetry": 0, "Vzz_axis": "along c (towards a neighbouring C)"}}}, "structure": {"cell": {"a": 5.837, "c": 3.856}, "sites": [["Ba", "2e", 0, 0.5, 0.5], ["Ir", "1a", 0, 0, 0], ["Au", "1c", 0.5, 0.5, 0], ["C", "1b", 0, 0, 0.5]], "relaxed_in": "r²SCAN", "starting_structure": "a calculated one from the Alexandria database"}, "ground_state": {"method": "r²SCAN", "program": "dft", "energy_above_hull_meV_per_atom": 42, "magnetic_order": "none"}, "notes_on_the_results": {"notes": ["The parameters are for atoms at rest. Velocities are for the γ ray of 73 keV. The splitting has the sign of eQVzz, for the ground level's tabulated quadrupole moment Q of +751 mb (Stone, IAEA, INDC(NDS)-0833, 2021).", "By Löwdin's projections in the DFT code, Ir's d orbitals hold 7.83 electrons, and dxy + dx²−y² − (dxz + dyz)/2 − dz² is +0.75, with z along the axis of Vzz. These counts move charge from anions to cations, so they compare only between sites with like neighbours, and to about 0.03 electron. A positive imbalance makes Vzz more positive, but uneven p orbitals, which aren't counted, often outweigh it.", "The isomer shift is against Ir metal, from the density at the nucleus by a straight line that is fitted to the measured shifts of 7 sites. So few sites make the known error itself unsure, and five of them are complex ions, which we calculated in salts of our own choice."]}, "run_times": {"this_property": ["r²SCAN single point with electric field gradients (5 atoms, 2,940 k-points): 81 s on 4 vCPUs (Intel Xeon).", "r²SCAN single point with electric field gradients on a coarser k-mesh as a check (5 atoms, 1,408 k-points): 45 s on 4 vCPUs (Intel Xeon).", "r²SCAN single point (5 atoms, 648 k-points): 21 s on 4 vCPUs (Intel Xeon).", "Together these used 9.8 vCPU-minutes."]}}